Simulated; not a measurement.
{"series": "A radical breaks one of a surface atom's bonds (the etchant: H; the surface: Si(111), with one Cl on each top Si atom; the site: 1; the atom's end groups at first: Cl; the atom that the radical attacks: the reacting one; the kind of bond: one to the solid; the earlier steps' gas: Cl₂)", "what_changes": "the number of earlier steps on that atom", "about": "These values are gathered from the members' own records, and the series may have further members that aren't given here. A pair of members is compared in the methods that have both. The methods disagree on it if two put it in opposite orders, each by more than any stated margin, and it's otherwise too close to tell if one is within that margin. Signs are counted likewise. A percentage is null where the mean size is within the margin. Agreement between methods doesn't show that they're right.", "quantities": [{"quantity": "the barrier from the lowest earlier minimum on the surface to the saddle, in eV", "methods_and_checks": ["Plane-wave PAW DFT on slabs in the DFT code, with no zero-point terms. A learned potential proposed the structures, r²SCAN+rVV10 converged them, and any other method is a single point on those. For five abstractions of H from silanes and germane by H or Br atoms in the gas, whose measured activation energies are 0.03 to 0.22 eV, r²SCAN+rVV10 and HSE06-D3(BJ) gave no barrier, and CCSD(T) on r²SCAN+rVV10's paths was 67% too low, so all missed our mark. The highest step of one atom's removal didn't predict the measured activation energies of eight whole etches of Si and SiO₂, and missed our mark. Three of those, all by halogens or their atoms, had a stage for which no path to a stable product was found, and the other five were off by 0.8 eV on average (about 80%). RPBE has no dispersion term, so can put a state that dispersion binds, as it does a large adsorbed molecule, far too high. The methods' agreement is therefore also counted without it. A value “on a cluster” is a hybrid's on the slab, corrected to the named method on a cluster that is cut from it, and so isn't independent of that hybrid's."], "members": [{"member": "0, (*Si)₃SiCl, bond to *Si (a back bond)", "note": "Its own record lists a doubt. Its saddle is very loose, or another motion's. A search for the etchant's first reaction there has a record of its own.", "r²SCAN+rVV10": 0.22, "CCSD(T) on a cluster": 0.3, "HSE06-D3(BJ)": 0.28, "rev-vdW-DF2": 0.21, "RPBE": 0.41, "ωB97M-V on a cluster": 0.31}, {"member": "1, (*Si)₂SiCl₂, bond to *Si (a back bond)", "note": "Its own record lists a doubt. A search for the etchant's first reaction there has a record of its own. One of its states has partly filled levels, and so no true spin state. In the surface before the step Cl74 lies 2.2 Å under Si46, where it may not get directly from the gas. Its layer is crowded, and the value includes that strain or its relief. In its product one of the surface's halogens bridges two atoms. Its path was found by leading the etchant in along one line, and a free one may react elsewhere first.", "r²SCAN+rVV10": 0.12, "CCSD(T) on a cluster": 0.22, "HSE06-D3(BJ)": 0.2, "rev-vdW-DF2": 0.12, "RPBE": 0.31, "ωB97M-V on a cluster": 0.23}], "agreement": {"margin": 0.03, "all methods but CCSD(T) on a cluster and RPBE and ωB97M-V on a cluster": {"on_each_member's_sign": {"agree": 2, "disagree": 0}, "on_each_pair's_order": {"agree": 1, "disagree": 0}}, "all methods": {"on_each_member's_sign": {"agree": 2, "disagree": 0}, "on_each_pair's_order": {"agree": 1, "disagree": 0}}, "HSE06-D3(BJ) against r²SCAN+rVV10": {"on_each_member's_sign": {"agree": 2, "disagree": 0}, "on_each_pair's_order": {"agree": 1, "disagree": 0}, "mean_difference": 0.07, "mean_absolute_difference_as_percent_of_the_mean_size": 41.2, "mean_absolute_difference_in_changes_between_members_as_percent_of_their_mean_size": 20.0}, "rev-vdW-DF2 against r²SCAN+rVV10": {"on_each_member's_sign": {"agree": 2, "disagree": 0}, "on_each_pair's_order": {"agree": 1, "disagree": 0}, "mean_difference": -0.005, "mean_absolute_difference_as_percent_of_the_mean_size": 2.9, "mean_absolute_difference_in_changes_between_members_as_percent_of_their_mean_size": 10.0}, "CCSD(T) on a cluster against r²SCAN+rVV10": {"on_each_member's_sign": {"agree": 2, "disagree": 0}, "on_each_pair's_order": {"agree": 1, "disagree": 0}, "mean_difference": 0.09, "mean_absolute_difference_as_percent_of_the_mean_size": 52.9, "mean_absolute_difference_in_changes_between_members_as_percent_of_their_mean_size": 20.0}, "RPBE against r²SCAN+rVV10": {"on_each_member's_sign": {"agree": 2, "disagree": 0}, "on_each_pair's_order": {"agree": 1, "disagree": 0}, "mean_difference": 0.19, "mean_absolute_difference_as_percent_of_the_mean_size": 111.8, "mean_absolute_difference_in_changes_between_members_as_percent_of_their_mean_size": 0.0}, "ωB97M-V on a cluster against r²SCAN+rVV10": {"on_each_member's_sign": {"agree": 2, "disagree": 0}, "on_each_pair's_order": {"agree": 1, "disagree": 0}, "mean_difference": 0.1, "mean_absolute_difference_as_percent_of_the_mean_size": 58.8, "mean_absolute_difference_in_changes_between_members_as_percent_of_their_mean_size": 20.0}}}, {"quantity": "the largest rise on the whole way from the reactants to the products, any desorption included, in eV", "methods_and_checks": ["Plane-wave PAW DFT on slabs in the DFT code, with no zero-point terms. A learned potential proposed the structures, r²SCAN+rVV10 converged them, and any other method is a single point on those. For five abstractions of H from silanes and germane by H or Br atoms in the gas, whose measured activation energies are 0.03 to 0.22 eV, r²SCAN+rVV10 and HSE06-D3(BJ) gave no barrier, and CCSD(T) on r²SCAN+rVV10's paths was 67% too low, so all missed our mark. The highest step of one atom's removal didn't predict the measured activation energies of eight whole etches of Si and SiO₂, and missed our mark. Three of those, all by halogens or their atoms, had a stage for which no path to a stable product was found, and the other five were off by 0.8 eV on average (about 80%). RPBE has no dispersion term, so can put a state that dispersion binds, as it does a large adsorbed molecule, far too high. The methods' agreement is therefore also counted without it. A value “on a cluster” is a hybrid's on the slab, corrected to the named method on a cluster that is cut from it, and so isn't independent of that hybrid's."], "members": [{"member": "0, (*Si)₃SiCl, bond to *Si (a back bond)", "note": "Its own record lists a doubt. Its saddle is very loose, or another motion's. A search for the etchant's first reaction there has a record of its own.", "r²SCAN+rVV10": 0.22, "CCSD(T) on a cluster": 0.3, "HSE06-D3(BJ)": 0.28, "rev-vdW-DF2": 0.21, "RPBE": 0.49, "ωB97M-V on a cluster": 0.33}, {"member": "1, (*Si)₂SiCl₂, bond to *Si (a back bond)", "note": "Its own record lists a doubt. A search for the etchant's first reaction there has a record of its own. One of its states has partly filled levels, and so no true spin state. In the surface before the step Cl74 lies 2.2 Å under Si46, where it may not get directly from the gas. Its layer is crowded, and the value includes that strain or its relief. In its product one of the surface's halogens bridges two atoms. Its path was found by leading the etchant in along one line, and a free one may react elsewhere first.", "r²SCAN+rVV10": 0.12, "CCSD(T) on a cluster": 0.22, "HSE06-D3(BJ)": 0.2, "rev-vdW-DF2": 0.12, "RPBE": 0.37, "ωB97M-V on a cluster": 0.26}], "agreement": {"margin": 0.03, "all methods but CCSD(T) on a cluster and RPBE and ωB97M-V on a cluster": {"on_each_member's_sign": {"agree": 2, "disagree": 0}, "on_each_pair's_order": {"agree": 1, "disagree": 0}}, "all methods": {"on_each_member's_sign": {"agree": 2, "disagree": 0}, "on_each_pair's_order": {"agree": 1, "disagree": 0}}, "HSE06-D3(BJ) against r²SCAN+rVV10": {"on_each_member's_sign": {"agree": 2, "disagree": 0}, "on_each_pair's_order": {"agree": 1, "disagree": 0}, "mean_difference": 0.07, "mean_absolute_difference_as_percent_of_the_mean_size": 41.2, "mean_absolute_difference_in_changes_between_members_as_percent_of_their_mean_size": 20.0}, "rev-vdW-DF2 against r²SCAN+rVV10": {"on_each_member's_sign": {"agree": 2, "disagree": 0}, "on_each_pair's_order": {"agree": 1, "disagree": 0}, "mean_difference": -0.005, "mean_absolute_difference_as_percent_of_the_mean_size": 2.9, "mean_absolute_difference_in_changes_between_members_as_percent_of_their_mean_size": 10.0}, "CCSD(T) on a cluster against r²SCAN+rVV10": {"on_each_member's_sign": {"agree": 2, "disagree": 0}, "on_each_pair's_order": {"agree": 1, "disagree": 0}, "mean_difference": 0.09, "mean_absolute_difference_as_percent_of_the_mean_size": 52.9, "mean_absolute_difference_in_changes_between_members_as_percent_of_their_mean_size": 20.0}, "RPBE against r²SCAN+rVV10": {"on_each_member's_sign": {"agree": 2, "disagree": 0}, "on_each_pair's_order": {"agree": 1, "disagree": 0}, "mean_difference": 0.26, "mean_absolute_difference_as_percent_of_the_mean_size": 152.9, "mean_absolute_difference_in_changes_between_members_as_percent_of_their_mean_size": 20.0}, "ωB97M-V on a cluster against r²SCAN+rVV10": {"on_each_member's_sign": {"agree": 2, "disagree": 0}, "on_each_pair's_order": {"agree": 1, "disagree": 0}, "mean_difference": 0.125, "mean_absolute_difference_as_percent_of_the_mean_size": 73.5, "mean_absolute_difference_in_changes_between_members_as_percent_of_their_mean_size": 30.0}}}, {"quantity": "the saddle's energy from the gas, in eV", "methods_and_checks": ["Plane-wave PAW DFT on slabs in the DFT code, with no zero-point terms. A learned potential proposed the structures, r²SCAN+rVV10 converged them, and any other method is a single point on those. For five abstractions of H from silanes and germane by H or Br atoms in the gas, whose measured activation energies are 0.03 to 0.22 eV, r²SCAN+rVV10 and HSE06-D3(BJ) gave no barrier, and CCSD(T) on r²SCAN+rVV10's paths was 67% too low, so all missed our mark. The highest step of one atom's removal didn't predict the measured activation energies of eight whole etches of Si and SiO₂, and missed our mark. Three of those, all by halogens or their atoms, had a stage for which no path to a stable product was found, and the other five were off by 0.8 eV on average (about 80%). RPBE has no dispersion term, so can put a state that dispersion binds, as it does a large adsorbed molecule, far too high. The methods' agreement is therefore also counted without it. A value “on a cluster” is a hybrid's on the slab, corrected to the named method on a cluster that is cut from it, and so isn't independent of that hybrid's."], "members": [{"member": "0, (*Si)₃SiCl, bond to *Si (a back bond)", "note": "Its own record lists a doubt. Its saddle is very loose, or another motion's. A search for the etchant's first reaction there has a record of its own.", "r²SCAN+rVV10": 0.17, "CCSD(T) on a cluster": 0.29, "HSE06-D3(BJ)": 0.27, "rev-vdW-DF2": 0.15, "RPBE": 0.49, "ωB97M-V on a cluster": 0.33}, {"member": "1, (*Si)₂SiCl₂, bond to *Si (a back bond)", "note": "Its own record lists a doubt. A search for the etchant's first reaction there has a record of its own. One of its states has partly filled levels, and so no true spin state. In the surface before the step Cl74 lies 2.2 Å under Si46, where it may not get directly from the gas. Its layer is crowded, and the value includes that strain or its relief. In its product one of the surface's halogens bridges two atoms. Its path was found by leading the etchant in along one line, and a free one may react elsewhere first.", "r²SCAN+rVV10": 0.06, "CCSD(T) on a cluster": 0.2, "HSE06-D3(BJ)": 0.17, "rev-vdW-DF2": 0.05, "RPBE": 0.37, "ωB97M-V on a cluster": 0.26}], "agreement": {"margin": 0.03, "all methods but CCSD(T) on a cluster and RPBE and ωB97M-V on a cluster": {"on_each_member's_sign": {"agree": 2, "disagree": 0}, "on_each_pair's_order": {"agree": 1, "disagree": 0}}, "all methods": {"on_each_member's_sign": {"agree": 2, "disagree": 0}, "on_each_pair's_order": {"agree": 1, "disagree": 0}}, "HSE06-D3(BJ) against r²SCAN+rVV10": {"on_each_member's_sign": {"agree": 2, "disagree": 0}, "on_each_pair's_order": {"agree": 1, "disagree": 0}, "mean_difference": 0.105, "mean_absolute_difference_as_percent_of_the_mean_size": 91.3, "mean_absolute_difference_in_changes_between_members_as_percent_of_their_mean_size": 9.1}, "rev-vdW-DF2 against r²SCAN+rVV10": {"on_each_member's_sign": {"agree": 2, "disagree": 0}, "on_each_pair's_order": {"agree": 1, "disagree": 0}, "mean_difference": -0.015, "mean_absolute_difference_as_percent_of_the_mean_size": 13.0, "mean_absolute_difference_in_changes_between_members_as_percent_of_their_mean_size": 9.1}, "CCSD(T) on a cluster against r²SCAN+rVV10": {"on_each_member's_sign": {"agree": 2, "disagree": 0}, "on_each_pair's_order": {"agree": 1, "disagree": 0}, "mean_difference": 0.13, "mean_absolute_difference_as_percent_of_the_mean_size": 113.0, "mean_absolute_difference_in_changes_between_members_as_percent_of_their_mean_size": 18.2}, "RPBE against r²SCAN+rVV10": {"on_each_member's_sign": {"agree": 2, "disagree": 0}, "on_each_pair's_order": {"agree": 1, "disagree": 0}, "mean_difference": 0.315, "mean_absolute_difference_as_percent_of_the_mean_size": 273.9, "mean_absolute_difference_in_changes_between_members_as_percent_of_their_mean_size": 9.1}, "ωB97M-V on a cluster against r²SCAN+rVV10": {"on_each_member's_sign": {"agree": 2, "disagree": 0}, "on_each_pair's_order": {"agree": 1, "disagree": 0}, "mean_difference": 0.18, "mean_absolute_difference_as_percent_of_the_mean_size": 156.5, "mean_absolute_difference_in_changes_between_members_as_percent_of_their_mean_size": 36.4}}}, {"quantity": "the adsorption energy, in eV", "methods_and_checks": ["Plane-wave PAW DFT on slabs in the DFT code, with no zero-point terms. A learned potential proposed the structures, r²SCAN+rVV10 converged them, and any other method is a single point on those. For five abstractions of H from silanes and germane by H or Br atoms in the gas, whose measured activation energies are 0.03 to 0.22 eV, r²SCAN+rVV10 and HSE06-D3(BJ) gave no barrier, and CCSD(T) on r²SCAN+rVV10's paths was 67% too low, so all missed our mark. The highest step of one atom's removal didn't predict the measured activation energies of eight whole etches of Si and SiO₂, and missed our mark. Three of those, all by halogens or their atoms, had a stage for which no path to a stable product was found, and the other five were off by 0.8 eV on average (about 80%). RPBE has no dispersion term, so can put a state that dispersion binds, as it does a large adsorbed molecule, far too high. The methods' agreement is therefore also counted without it. A value “on a cluster” is a hybrid's on the slab, corrected to the named method on a cluster that is cut from it, and so isn't independent of that hybrid's."], "members": [{"member": "0, (*Si)₃SiCl, bond to *Si (a back bond)", "note": "Its own record lists a doubt. A search for the etchant's first reaction there has a record of its own.", "r²SCAN+rVV10": -0.05, "CCSD(T) on a cluster": -0.01, "HSE06-D3(BJ)": -0.01, "rev-vdW-DF2": -0.06, "RPBE": 0.07, "ωB97M-V on a cluster": 0.02}, {"member": "1, (*Si)₂SiCl₂, bond to *Si (a back bond)", "note": "Its own record lists a doubt. A search for the etchant's first reaction there has a record of its own. One of its states has partly filled levels, and so no true spin state. In the surface before the step Cl74 lies 2.2 Å under Si46, where it may not get directly from the gas. Its layer is crowded, and the value includes that strain or its relief. In its product one of the surface's halogens bridges two atoms.", "r²SCAN+rVV10": -0.06, "CCSD(T) on a cluster": -0.02, "HSE06-D3(BJ)": -0.03, "rev-vdW-DF2": -0.07, "RPBE": 0.06, "ωB97M-V on a cluster": 0.02}], "agreement": {"margin": 0.03, "all methods but CCSD(T) on a cluster and RPBE and ωB97M-V on a cluster": {"on_each_member's_sign": {"agree": 0, "disagree": 0, "too_close_to_tell": 2}, "on_each_pair's_order": {"agree": 0, "disagree": 0, "too_close_to_tell": 1}}, "all methods": {"on_each_member's_sign": {"agree": 0, "disagree": 2}, "on_each_pair's_order": {"agree": 0, "disagree": 0, "too_close_to_tell": 1}}, "HSE06-D3(BJ) against r²SCAN+rVV10": {"on_each_member's_sign": {"agree": 0, "disagree": 0, "too_close_to_tell": 2}, "on_each_pair's_order": {"agree": 0, "disagree": 0, "too_close_to_tell": 1}, "mean_difference": 0.035, "mean_absolute_difference_as_percent_of_the_mean_size": 63.6, "mean_absolute_difference_in_changes_between_members_as_percent_of_their_mean_size": null}, "rev-vdW-DF2 against r²SCAN+rVV10": {"on_each_member's_sign": {"agree": 2, "disagree": 0}, "on_each_pair's_order": {"agree": 0, "disagree": 0, "too_close_to_tell": 1}, "mean_difference": -0.01, "mean_absolute_difference_as_percent_of_the_mean_size": 18.2, "mean_absolute_difference_in_changes_between_members_as_percent_of_their_mean_size": null}, "CCSD(T) on a cluster against r²SCAN+rVV10": {"on_each_member's_sign": {"agree": 0, "disagree": 0, "too_close_to_tell": 2}, "on_each_pair's_order": {"agree": 0, "disagree": 0, "too_close_to_tell": 1}, "mean_difference": 0.04, "mean_absolute_difference_as_percent_of_the_mean_size": 72.7, "mean_absolute_difference_in_changes_between_members_as_percent_of_their_mean_size": null}, "RPBE against r²SCAN+rVV10": {"on_each_member's_sign": {"agree": 0, "disagree": 2}, "on_each_pair's_order": {"agree": 0, "disagree": 0, "too_close_to_tell": 1}, "mean_difference": 0.12, "mean_absolute_difference_as_percent_of_the_mean_size": 218.2, "mean_absolute_difference_in_changes_between_members_as_percent_of_their_mean_size": null}, "ωB97M-V on a cluster against r²SCAN+rVV10": {"on_each_member's_sign": {"agree": 0, "disagree": 0, "too_close_to_tell": 2}, "on_each_pair's_order": {"agree": 0, "disagree": 0, "too_close_to_tell": 1}, "mean_difference": 0.075, "mean_absolute_difference_as_percent_of_the_mean_size": 136.4, "mean_absolute_difference_in_changes_between_members_as_percent_of_their_mean_size": null}}}, {"quantity": "the reaction energy, in eV", "methods_and_checks": ["Plane-wave PAW DFT on slabs in the DFT code, with no zero-point terms. A learned potential proposed the structures, r²SCAN+rVV10 converged them, and any other method is a single point on those. For five abstractions of H from silanes and germane by H or Br atoms in the gas, whose measured activation energies are 0.03 to 0.22 eV, r²SCAN+rVV10 and HSE06-D3(BJ) gave no barrier, and CCSD(T) on r²SCAN+rVV10's paths was 67% too low, so all missed our mark. The highest step of one atom's removal didn't predict the measured activation energies of eight whole etches of Si and SiO₂, and missed our mark. Three of those, all by halogens or their atoms, had a stage for which no path to a stable product was found, and the other five were off by 0.8 eV on average (about 80%). RPBE has no dispersion term, so can put a state that dispersion binds, as it does a large adsorbed molecule, far too high. The methods' agreement is therefore also counted without it. A value “on a cluster” is a hybrid's on the slab, corrected to the named method on a cluster that is cut from it, and so isn't independent of that hybrid's."], "members": [{"member": "0, (*Si)₃SiCl, bond to *Si (a back bond)", "note": "Its own record lists a doubt. A search for the etchant's first reaction there has a record of its own.", "r²SCAN+rVV10": -0.58, "CCSD(T) on a cluster": -0.46, "HSE06-D3(BJ)": -0.51, "rev-vdW-DF2": -0.7, "RPBE": -0.31, "ωB97M-V on a cluster": -0.54}, {"member": "1, (*Si)₂SiCl₂, bond to *Si (a back bond)", "note": "Its own record lists a doubt. A search for the etchant's first reaction there has a record of its own. One of its states has partly filled levels, and so no true spin state. In the surface before the step Cl74 lies 2.2 Å under Si46, where it may not get directly from the gas. Its layer is crowded, and the value includes that strain or its relief. In its product one of the surface's halogens bridges two atoms.", "r²SCAN+rVV10": -2.51, "HSE06-D3(BJ)": -2.18, "rev-vdW-DF2": -2.58, "RPBE": -2.53}], "agreement": {"margin": 0.03, "all methods but CCSD(T) on a cluster and RPBE and ωB97M-V on a cluster": {"on_each_member's_sign": {"agree": 2, "disagree": 0}, "on_each_pair's_order": {"agree": 1, "disagree": 0}}, "all methods": {"on_each_member's_sign": {"agree": 2, "disagree": 0}, "on_each_pair's_order": {"agree": 1, "disagree": 0}}, "HSE06-D3(BJ) against r²SCAN+rVV10": {"on_each_member's_sign": {"agree": 2, "disagree": 0}, "on_each_pair's_order": {"agree": 1, "disagree": 0}, "mean_difference": 0.2, "mean_absolute_difference_as_percent_of_the_mean_size": 12.9, "mean_absolute_difference_in_changes_between_members_as_percent_of_their_mean_size": 13.5}, "rev-vdW-DF2 against r²SCAN+rVV10": {"on_each_member's_sign": {"agree": 2, "disagree": 0}, "on_each_pair's_order": {"agree": 1, "disagree": 0}, "mean_difference": -0.095, "mean_absolute_difference_as_percent_of_the_mean_size": 6.1, "mean_absolute_difference_in_changes_between_members_as_percent_of_their_mean_size": 2.6}, "RPBE against r²SCAN+rVV10": {"on_each_member's_sign": {"agree": 2, "disagree": 0}, "on_each_pair's_order": {"agree": 1, "disagree": 0}, "mean_difference": 0.125, "mean_absolute_difference_as_percent_of_the_mean_size": 9.4, "mean_absolute_difference_in_changes_between_members_as_percent_of_their_mean_size": 15.0}}}]}